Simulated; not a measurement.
{"series": "A free film of polar orthorhombic (Pca2₁) Hf0.5Zr0.5O2 with (111) faces, 6 layers of cations thick, in a 1×2 cell, at its crystal's own lattice, with 2 × (OH⁻ added on the polarisation's positive face and H⁺ added on its negative one) in the cell, doped with 1 × (a dopant's neutral group) in the cell", "what_changes": "the dopant", "about": "These values are gathered from the members' own records, and the series may have further members that aren't given here. A pair of members is compared in the methods that have both. The methods disagree on it if two put it in opposite orders, each by more than any stated margin, and it's otherwise too close to tell if one is within that margin. Signs are counted likewise. A percentage is null where the mean size is within the margin. Agreement between methods doesn't show that they're right.", "quantities": [{"quantity": "the segregation energy from the middle to the top layer, in eV for each atom of the first-named dopant", "methods_and_checks": ["Single points, in VASP unless another code is named, on r²SCAN+rVV10 structures that the learned potential PET-MAD searched, at 0 K with static nuclei. One-shot HSE06 is HSE06's energy and levels on r²SCAN+rVV10's orbitals, without self-consistency. Each member is in the lowest form that was found to keep its phase and its dopants' depth, and their sites in those needn't be alike. r²SCAN+rVV10's segregation energies, against 4 estimated from annealed surfaces (Y in ZrO2 and Al2O3, Ca in MgO and Mg in Al2O3): 143% off on average (our mark is 50%), and 3 are too large in size; 4 of 4 have the right sign. This missed our marks. Their trends across dopants, and the solution energies, are unchecked. A search with twice the effort, from another seed, found a lower form, by over 0.05 eV a cell, in 3 of 35 of the dopants' depths that keep their phase. The largest gain was 1.05 eV a cell, or 70% of their mean solution energy."], "members": [{"member": "2 La for Hf and 1 O vacancy", "note": "Its record lists doubts. Its top is the polarisation's negative face.", "r²SCAN+rVV10": -1.866, "r²SCAN": -1.825, "PBEsol": -1.684, "LDA": -1.734, "one-shot HSE06": -1.846}, {"member": "2 Y for Hf and 1 O vacancy", "note": "Its record lists doubts. Its top is the polarisation's negative face.", "r²SCAN+rVV10": -1.438, "r²SCAN": -1.36, "PBEsol": -1.234, "LDA": -1.286, "one-shot HSE06": -1.302}, {"member": "1 Si for Hf", "note": "Its record lists doubts. Its top is the polarisation's negative face.", "r²SCAN+rVV10": -1.662, "r²SCAN": -1.702, "PBEsol": -1.353, "LDA": -1.265, "one-shot HSE06": -1.664}], "agreement": {"margin": 0.03, "all methods": {"on_each_member's_sign": {"agree": 3, "disagree": 0}, "on_each_pair's_order": {"agree": 2, "disagree": 0, "too_close_to_tell": 1}}, "r²SCAN against r²SCAN+rVV10": {"on_each_member's_sign": {"agree": 3, "disagree": 0}, "on_each_pair's_order": {"agree": 3, "disagree": 0}, "mean_difference": 0.0263, "mean_absolute_difference_as_percent_of_the_mean_size": 3.2, "mean_absolute_difference_in_changes_between_members_as_percent_of_their_mean_size": 27.6}, "PBEsol against r²SCAN+rVV10": {"on_each_member's_sign": {"agree": 3, "disagree": 0}, "on_each_pair's_order": {"agree": 3, "disagree": 0}, "mean_difference": 0.232, "mean_absolute_difference_as_percent_of_the_mean_size": 14.0, "mean_absolute_difference_in_changes_between_members_as_percent_of_their_mean_size": 29.7}, "LDA against r²SCAN+rVV10": {"on_each_member's_sign": {"agree": 3, "disagree": 0}, "on_each_pair's_order": {"agree": 2, "disagree": 0, "too_close_to_tell": 1}, "mean_difference": 0.227, "mean_absolute_difference_as_percent_of_the_mean_size": 13.7, "mean_absolute_difference_in_changes_between_members_as_percent_of_their_mean_size": 61.9}, "one-shot HSE06 against r²SCAN+rVV10": {"on_each_member's_sign": {"agree": 3, "disagree": 0}, "on_each_pair's_order": {"agree": 3, "disagree": 0}, "mean_difference": 0.0513, "mean_absolute_difference_as_percent_of_the_mean_size": 3.2, "mean_absolute_difference_in_changes_between_members_as_percent_of_their_mean_size": 32.2}}}, {"quantity": "the segregation energy from the middle to the bottom layer, in eV for each atom of the first-named dopant", "methods_and_checks": ["Single points, in VASP unless another code is named, on r²SCAN+rVV10 structures that the learned potential PET-MAD searched, at 0 K with static nuclei. One-shot HSE06 is HSE06's energy and levels on r²SCAN+rVV10's orbitals, without self-consistency. Each member is in the lowest form that was found to keep its phase and its dopants' depth, and their sites in those needn't be alike. r²SCAN+rVV10's segregation energies, against 4 estimated from annealed surfaces (Y in ZrO2 and Al2O3, Ca in MgO and Mg in Al2O3): 143% off on average (our mark is 50%), and 3 are too large in size; 4 of 4 have the right sign. This missed our marks. Their trends across dopants, and the solution energies, are unchecked. A search with twice the effort, from another seed, found a lower form, by over 0.05 eV a cell, in 3 of 35 of the dopants' depths that keep their phase. The largest gain was 1.05 eV a cell, or 70% of their mean solution energy."], "members": [{"member": "2 La for Hf and 1 O vacancy", "note": "Its record lists doubts. Its top is the polarisation's negative face.", "r²SCAN+rVV10": -2.336, "r²SCAN": -2.296, "PBEsol": -2.184, "LDA": -2.335, "one-shot HSE06": -2.379}, {"member": "2 Y for Hf and 1 O vacancy", "note": "Its record lists doubts. Its top is the polarisation's negative face.", "r²SCAN+rVV10": -1.753, "r²SCAN": -1.692, "PBEsol": -1.611, "LDA": -1.728, "one-shot HSE06": -1.744}, {"member": "1 Si for Hf", "note": "Its record lists doubts. Its top is the polarisation's negative face.", "r²SCAN+rVV10": -1.815, "r²SCAN": -1.733, "PBEsol": -1.721, "LDA": -1.985, "one-shot HSE06": -1.827}], "agreement": {"margin": 0.03, "all methods": {"on_each_member's_sign": {"agree": 3, "disagree": 0}, "on_each_pair's_order": {"agree": 3, "disagree": 0}}, "r²SCAN against r²SCAN+rVV10": {"on_each_member's_sign": {"agree": 3, "disagree": 0}, "on_each_pair's_order": {"agree": 3, "disagree": 0}, "mean_difference": 0.061, "mean_absolute_difference_as_percent_of_the_mean_size": 3.1, "mean_absolute_difference_in_changes_between_members_as_percent_of_their_mean_size": 7.2}, "PBEsol against r²SCAN+rVV10": {"on_each_member's_sign": {"agree": 3, "disagree": 0}, "on_each_pair's_order": {"agree": 3, "disagree": 0}, "mean_difference": 0.129, "mean_absolute_difference_as_percent_of_the_mean_size": 6.6, "mean_absolute_difference_in_changes_between_members_as_percent_of_their_mean_size": 9.9}, "LDA against r²SCAN+rVV10": {"on_each_member's_sign": {"agree": 3, "disagree": 0}, "on_each_pair's_order": {"agree": 3, "disagree": 0}, "mean_difference": -0.048, "mean_absolute_difference_as_percent_of_the_mean_size": 3.3, "mean_absolute_difference_in_changes_between_members_as_percent_of_their_mean_size": 33.4}, "one-shot HSE06 against r²SCAN+rVV10": {"on_each_member's_sign": {"agree": 3, "disagree": 0}, "on_each_pair's_order": {"agree": 3, "disagree": 0}, "mean_difference": -0.0153, "mean_absolute_difference_as_percent_of_the_mean_size": 1.1, "mean_absolute_difference_in_changes_between_members_as_percent_of_their_mean_size": 8.9}}}, {"quantity": "the solution energy in the middle, against the dopants' and the host's own compounds, in eV for each atom of the first-named dopant", "methods_and_checks": ["Single points, in VASP unless another code is named, on r²SCAN+rVV10 structures that the learned potential PET-MAD searched, at 0 K with static nuclei. One-shot HSE06 is HSE06's energy and levels on r²SCAN+rVV10's orbitals, without self-consistency. Each member is in the lowest form that was found to keep its phase and its dopants' depth, and their sites in those needn't be alike. r²SCAN+rVV10's segregation energies, against 4 estimated from annealed surfaces (Y in ZrO2 and Al2O3, Ca in MgO and Mg in Al2O3): 143% off on average (our mark is 50%), and 3 are too large in size; 4 of 4 have the right sign. This missed our marks. Their trends across dopants, and the solution energies, are unchecked. A search with twice the effort, from another seed, found a lower form, by over 0.05 eV a cell, in 3 of 35 of the dopants' depths that keep their phase. The largest gain was 1.05 eV a cell, or 70% of their mean solution energy."], "members": [{"member": "2 La for Hf and 1 O vacancy", "note": "Its record lists doubts. Its top is the polarisation's negative face.", "r²SCAN+rVV10": 0.807, "r²SCAN": 0.773, "PBEsol": 0.657, "LDA": 0.634, "one-shot HSE06": 0.716}, {"member": "2 Y for Hf and 1 O vacancy", "note": "Its record lists doubts. Its top is the polarisation's negative face.", "r²SCAN+rVV10": 0.682, "r²SCAN": 0.646, "PBEsol": 0.576, "LDA": 0.57, "one-shot HSE06": 0.609}, {"member": "1 Si for Hf", "note": "Its record lists doubts. Its top is the polarisation's negative face.", "r²SCAN+rVV10": 2.238, "r²SCAN": 2.358, "PBEsol": 2.021, "LDA": 1.921, "one-shot HSE06": 2.499}], "agreement": {"margin": 0.03, "all methods": {"on_each_member's_sign": {"agree": 3, "disagree": 0}, "on_each_pair's_order": {"agree": 3, "disagree": 0}}, "r²SCAN against r²SCAN+rVV10": {"on_each_member's_sign": {"agree": 3, "disagree": 0}, "on_each_pair's_order": {"agree": 3, "disagree": 0}, "mean_difference": 0.0167, "mean_absolute_difference_as_percent_of_the_mean_size": 5.1, "mean_absolute_difference_in_changes_between_members_as_percent_of_their_mean_size": 10.0}, "PBEsol against r²SCAN+rVV10": {"on_each_member's_sign": {"agree": 3, "disagree": 0}, "on_each_pair's_order": {"agree": 3, "disagree": 0}, "mean_difference": -0.158, "mean_absolute_difference_as_percent_of_the_mean_size": 12.7, "mean_absolute_difference_in_changes_between_members_as_percent_of_their_mean_size": 7.1}, "LDA against r²SCAN+rVV10": {"on_each_member's_sign": {"agree": 3, "disagree": 0}, "on_each_pair's_order": {"agree": 3, "disagree": 0}, "mean_difference": -0.201, "mean_absolute_difference_as_percent_of_the_mean_size": 16.2, "mean_absolute_difference_in_changes_between_members_as_percent_of_their_mean_size": 13.2}, "one-shot HSE06 against r²SCAN+rVV10": {"on_each_member's_sign": {"agree": 3, "disagree": 0}, "on_each_pair's_order": {"agree": 3, "disagree": 0}, "mean_difference": 0.0323, "mean_absolute_difference_as_percent_of_the_mean_size": 11.4, "mean_absolute_difference_in_changes_between_members_as_percent_of_their_mean_size": 22.6}}}, {"quantity": "the solution energy in the top layer, against the dopants' and the host's own compounds, in eV for each atom of the first-named dopant", "methods_and_checks": ["Single points, in VASP unless another code is named, on r²SCAN+rVV10 structures that the learned potential PET-MAD searched, at 0 K with static nuclei. One-shot HSE06 is HSE06's energy and levels on r²SCAN+rVV10's orbitals, without self-consistency. Each member is in the lowest form that was found to keep its phase and its dopants' depth, and their sites in those needn't be alike. r²SCAN+rVV10's segregation energies, against 4 estimated from annealed surfaces (Y in ZrO2 and Al2O3, Ca in MgO and Mg in Al2O3): 143% off on average (our mark is 50%), and 3 are too large in size; 4 of 4 have the right sign. This missed our marks. Their trends across dopants, and the solution energies, are unchecked. A search with twice the effort, from another seed, found a lower form, by over 0.05 eV a cell, in 3 of 35 of the dopants' depths that keep their phase. The largest gain was 1.05 eV a cell, or 70% of their mean solution energy."], "members": [{"member": "2 La for Hf and 1 O vacancy", "note": "Its record lists doubts. Its top is the polarisation's negative face.", "r²SCAN+rVV10": -1.059, "r²SCAN": -1.051, "PBEsol": -1.027, "LDA": -1.1, "one-shot HSE06": -1.13}, {"member": "2 Y for Hf and 1 O vacancy", "note": "Its record lists doubts. Its top is the polarisation's negative face.", "r²SCAN+rVV10": -0.756, "r²SCAN": -0.715, "PBEsol": -0.658, "LDA": -0.716, "one-shot HSE06": -0.693}, {"member": "1 Si for Hf", "note": "Its record lists doubts. Its top is the polarisation's negative face.", "r²SCAN+rVV10": 0.576, "r²SCAN": 0.656, "PBEsol": 0.669, "LDA": 0.656, "one-shot HSE06": 0.835}], "agreement": {"margin": 0.03, "all methods": {"on_each_member's_sign": {"agree": 3, "disagree": 0}, "on_each_pair's_order": {"agree": 3, "disagree": 0}}, "r²SCAN against r²SCAN+rVV10": {"on_each_member's_sign": {"agree": 3, "disagree": 0}, "on_each_pair's_order": {"agree": 3, "disagree": 0}, "mean_difference": 0.043, "mean_absolute_difference_as_percent_of_the_mean_size": 5.4, "mean_absolute_difference_in_changes_between_members_as_percent_of_their_mean_size": 4.4}, "PBEsol against r²SCAN+rVV10": {"on_each_member's_sign": {"agree": 3, "disagree": 0}, "on_each_pair's_order": {"agree": 3, "disagree": 0}, "mean_difference": 0.0743, "mean_absolute_difference_as_percent_of_the_mean_size": 9.3, "mean_absolute_difference_in_changes_between_members_as_percent_of_their_mean_size": 4.0}, "LDA against r²SCAN+rVV10": {"on_each_member's_sign": {"agree": 3, "disagree": 0}, "on_each_pair's_order": {"agree": 3, "disagree": 0}, "mean_difference": 0.0263, "mean_absolute_difference_as_percent_of_the_mean_size": 6.7, "mean_absolute_difference_in_changes_between_members_as_percent_of_their_mean_size": 7.4}, "one-shot HSE06 against r²SCAN+rVV10": {"on_each_member's_sign": {"agree": 3, "disagree": 0}, "on_each_pair's_order": {"agree": 3, "disagree": 0}, "mean_difference": 0.0837, "mean_absolute_difference_as_percent_of_the_mean_size": 16.4, "mean_absolute_difference_in_changes_between_members_as_percent_of_their_mean_size": 20.2}}}, {"quantity": "the change in the top's vacuum level over the bottom's, with the dopants in the top layer, in eV", "methods_and_checks": ["Single points, in VASP unless another code is named, on r²SCAN+rVV10 structures that the learned potential PET-MAD searched, at 0 K with static nuclei. One-shot HSE06 is HSE06's energy and levels on r²SCAN+rVV10's orbitals, without self-consistency. Each member is in the lowest form that was found to keep its phase and its dopants' depth, and their sites in those needn't be alike. It hasn't been checked against measurements. A search with twice the effort, from another seed, found a lower form, by over 0.05 eV a cell, in 3 of 35 of the dopants' depths that keep their phase. The largest gain was 1.05 eV a cell, or 70% of their mean solution energy. With hydrogen on the faces, the levels depend on which of several nearly tied arrangements is lowest. In 33 of our first 94 watered films with several forms, those within 0.1 eV of each other differed by over 0.5 eV in the vacuum's step, and by up to 1.9 eV, or 30% of an ionisation energy. A doped film often has several nearly tied forms, and which is lowest can change the vacuum's step by 1 eV, or as much as its whole size."], "members": [{"member": "2 La for Hf and 1 O vacancy", "note": "Its record lists doubts. Its top is the polarisation's negative face.", "r²SCAN+rVV10": -0.55, "r²SCAN": -0.55, "PBEsol": -0.54, "LDA": -0.55}, {"member": "2 Y for Hf and 1 O vacancy", "note": "Its record lists doubts. Its top is the polarisation's negative face.", "r²SCAN+rVV10": -0.52, "r²SCAN": -0.52, "PBEsol": -0.49, "LDA": -0.5}, {"member": "1 Si for Hf", "note": "Its record lists doubts. Its top is the polarisation's negative face.", "r²SCAN+rVV10": 0.31, "r²SCAN": 0.31, "PBEsol": 0.28, "LDA": 0.29}], "agreement": {"margin": 0.05, "all methods": {"on_each_member's_sign": {"agree": 3, "disagree": 0}, "on_each_pair's_order": {"agree": 2, "disagree": 0, "too_close_to_tell": 1}}, "r²SCAN against r²SCAN+rVV10": {"on_each_member's_sign": {"agree": 3, "disagree": 0}, "on_each_pair's_order": {"agree": 2, "disagree": 0, "too_close_to_tell": 1}, "mean_difference": 0.0, "mean_absolute_difference_as_percent_of_the_mean_size": 0.0, "mean_absolute_difference_in_changes_between_members_as_percent_of_their_mean_size": 0.0}, "PBEsol against r²SCAN+rVV10": {"on_each_member's_sign": {"agree": 3, "disagree": 0}, "on_each_pair's_order": {"agree": 2, "disagree": 0, "too_close_to_tell": 1}, "mean_difference": 0.00333, "mean_absolute_difference_as_percent_of_the_mean_size": 5.1, "mean_absolute_difference_in_changes_between_members_as_percent_of_their_mean_size": 7.0}, "LDA against r²SCAN+rVV10": {"on_each_member's_sign": {"agree": 3, "disagree": 0}, "on_each_pair's_order": {"agree": 2, "disagree": 0, "too_close_to_tell": 1}, "mean_difference": 0.0, "mean_absolute_difference_as_percent_of_the_mean_size": 2.9, "mean_absolute_difference_in_changes_between_members_as_percent_of_their_mean_size": 4.7}}}]}